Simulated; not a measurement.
{"formula": "BaMgS2", "space_group": "P4/nmm", "property": "band gap", "method": {"name": "HSE06, without phonons or spin–orbit coupling, but for the values that name the coupling", "program": "dft", "known_error": "In our tests on 150 semiconductors to which it gave 1 to 4 eV, HSE06 missed the measured gap by 0.3 eV on average, and was up to about 1 eV too narrow in ionic ones."}, "values": {"band_gap_eV": 2.96, "gap_type": "indirect", "valence_top_at": "A", "conduction_bottom_at": "Γ", "least_direct_gap_eV": 3.45, "least_direct_gap_at": "Γ", "band_gap_with_spin_orbit_eV": 2.96}, "structure": {"origin_choice": 2, "cell": {"a": 4.725, "c": 9.09}, "sites": [["Ba", "2c", 0.25, 0.25, 0.31], ["Mg", "2c", 0.25, 0.25, 0.9104], ["S", "2a", 0.75, 0.25, 0], ["S", "2c", 0.25, 0.25, 0.6463]], "relaxed_in": "r²SCAN+rVV10", "starting_structure": "a calculated one from the Open Quantum Materials Database"}, "ground_state": {"method": "r²SCAN+rVV10", "program": "dft", "energy_above_hull_meV_per_atom": 54, "band_gap_eV": 2.37, "magnetic_order": "none"}, "notes_on_the_results": {"notes": ["Spin–orbit coupling doesn't change the gap in r²SCAN on this structure, and so is taken not to change HSE06's.", "The remaining notes are on the crystal's structure and ground state.", "Another structure of this formula, one from OQMD in space group Pmmn, lies 36 meV per atom below the crystal."]}, "run_times": {"this_property": ["HSE06 single point with band energies (8 atoms, 75 k-points, bands at 4 k-points): 21 s on 16 vCPUs (Intel Xeon).", "r²SCAN single point, 2 runs (8 atoms): 7 s (75 k-points) and 10 s (192 k-points) on 4 vCPUs (Intel Xeon).", "r²SCAN single point with band energies, 6 runs (8 atoms, 75 k-points): from 8 s (bands at 6 k-points) to 16 s (bands at 59 k-points) on 4 vCPUs (Intel Xeon), summing to 58 s.", "r²SCAN+SOC single point with band energies (8 atoms, 75 k-points, with a search for the band edges over many further k-points): 9 s on 16 vCPUs (Intel Xeon).", "Together these used 13 vCPU-minutes.", "Of these, the runs added for a study of the band edges with spin–orbit coupling (methods run: r²SCAN, r²SCAN+SOC) used 7.4 vCPU-minutes.", "A calculation may also rest on runs that weren't added for it."]}}